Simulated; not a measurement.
{"formula": "BaNiAuGa2", "space_group": "P4/nmm", "property": "optical response and colour of a metal", "method": {"name": "r²SCAN", "program": "dft", "known_error": "In our tests on 21 metals, its reflectance near 633 nm missed the measured one by 4 percentage points in the median, but by 19 to 28 in copper, TiN and AuAl₂, and in an earlier test by 38 in VN."}, "notes": ["The spectrum is that of independent particles, without local fields or spin–orbit coupling. The free electrons' damping isn't calculated, but taken as 0.1 eV. The transitions between bands are smeared by 0.1 eV, and their lifetimes, which would smooth peaks and dips, are left out.", "A reflectance is a flat surface's at normal incidence, and the colour is that of its mirror reflection in daylight. They and ε are means over polarisations. The film is free-standing and has that mean ε, and the sunlight is AM1.5G. The sphere is far smaller than the wavelength, and a value for a range is a mean over photon energy.", "r²SCAN puts the filled d bands of Au too high, so any transitions from them begin too low, in a true metal by some tenths of an eV.", "The lowest plasmon is taken as the first energy at which ε₁ rises through zero with an ε₂ under 2, or under 5 if that zero is sharp. The strongest peak of energy loss can lie far higher. Over 8 eV ε₁ often grazes zero, so the plasmon can be many eV wide, and another zero could have counted. Its energy hasn't been tested against measurement."], "values": {"unscreened_plasma_energy_of_free_electrons_eV": 4.38, "least_unscreened_plasma_energy_over_polarisations_eV": 2.84, "polarisation_of_plasmon_and_onset": "across c", "lowest_plasmon_eV": 11.5, "interband_onset_eV": null, "reflectance_percent": {"450 nm": 51, "550 nm": 58, "633 nm": 64, "650 nm": 66}, "permittivity_at_633_nm": {"ε1": -10, "ε2": 15}, "interband_ε2": {"0.5 eV": 50, "0.75 eV": 46, "1 eV": 36, "1.25 eV": 27, "1.5 eV": 27, "2 eV": 14, "3 eV": 7.9, "5 eV": 5.6}, "plasmonic_quality_−ε1/ε2_at_633_nm": 0.67, "colour_CIELAB": {"L*": 81, "a*": 1, "b*": 7, "C*": 7}, "sunlight_absorbed_by_an_opaque_piece_percent": 37, "daylight_through_a_10_nm_film_percent": 34, "width_of_hyperbolic_range_eV": 0.0, "absorption_of_a_small_sphere_in_water_um2_per_um3": {"400 to 700 nm": 24, "700 to 1350 nm": 5.0}, "mean_interband_ε2_from_800_to_2500_nm": 36}, "structure": {"origin_choice": 2, "cell": {"a": 4.442, "c": 10.715}, "sites": [["Ba", "2c", 0.25, 0.25, 0.2359], ["Ni", "2a", 0.75, 0.25, 0], ["Au", "2c", 0.25, 0.25, 0.6346], ["Ga", "2b", 0.75, 0.25, 0.5], ["Ga", "2c", 0.25, 0.25, 0.9089]], "relaxed_in": "r²SCAN", "starting_structure": "a calculated one from the Open Quantum Materials Database"}, "ground_state": {"method": "r²SCAN", "program": "dft", "energy_above_hull_meV_per_atom": 124, "magnetic_order": "none"}, "notes_on_the_results": {"notes": ["The free electrons' plasma energy is 4.38 eV (5.0 across c and 2.8 along c). The plasmon is given for light polarised across c, where the crystal conducts best. That polarisation's ε₁ first rises through zero at 5.27 eV, but with an ε₂ of 5.0 that is too damped to count as a plasmon. With such a loss a zero counts only if its width is under a fifth of its energy, and this one's width is more than that energy. The lowest zero that is sharp, or has little loss, is the plasmon at 11.50 eV.", "For light polarised across c, the ε₂ of the transitions between bands is already over 1 at 0.3 eV, the lowest energy that is looked at, so no onset is given. A clear window, in which it stays under 1 just above the plasmon, is looked for only where the plasmon lies under 5 eV.", "At 633 nm, by axis, ε is −12 + 18i across c and −5.4 + 8.4i along c. Depending on the polarisation, it reflects 68% across c and 57% along c, a contrast of 11 points.", "The absorption of a small sphere of it in water has no strong, clear peak between 0.5 and 5 eV, but rises to 74 μm² per μm³ by 5 eV. The sphere's plasmon needs ε₁ near −3.5 and a small ε₂.", "From 2.38 eV to 4.37 eV, ε₁ is negative for one polarisation and positive for another, and that is the widest of several such stretches. But to count as hyperbolic it has to be larger in size than ε₂ in both, and no such range is 0.05 eV wide. Within that stretch it comes nearest at 2.96 eV, where ε is −4.6 + 7.1i across c and 2.8 + 9.4i along c."]}, "run_times": {"this_property": ["r²SCAN single point with independent-particle optics (10 atoms, 294 k-points, 147-point k-mesh for the optics, 157 bands, k·p interpolation between the k-points): 2.1 min on 4 vCPUs (Intel Xeon)."]}}